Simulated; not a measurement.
{"formula": "Cs2NaAu3F12", "space_group": "R-3", "property": "spin–orbit splittings at the band edges", "method": {"name": "r²SCAN with spin–orbit coupling", "program": "dft", "known_error": "In our tests on 11 semiconductors with no atom heavier than tellurium, r²SCAN's split-off energies were typically 5% under the measured ones (in Carrier and Wei, arXiv:cond-mat/0403409), while its gaps are usually too narrow, and its spin splittings have had only one test against measurement (Sakano et al., arXiv:1205.3005)."}, "notes": ["The bands, and so the gap, were made self-consistent with spin–orbit coupling, with no atom moved.", "The crystal has an inversion, which with time reversal keeps every level twofold, so no band's spins are split.", "Coordinates of k are in the reciprocal axes of the conventional cell.", "The remaining notes are on the crystal's structure and ground state.", "In our tests on compounds of Rh, Ir, Pd, Pt or Au with oxygen or a halogen, the gap in r²SCAN was typically 30 to 50% narrower than HSE06's, which may itself be too wide.", "With spin–orbit coupling a gap in r²SCAN is usually too narrow, so it needn't be nearer the real one than the gap without."], "structure": {"cell": {"a": 8.002, "c": 17.525}, "sites": [["Cs", "6c", 0, 0, 0.3705], ["Na", "3a", 0, 0, 0], ["Au", "9d", 0.5, 0, 0.5], ["F", "18f", -0.0041, 0.2234, 0.9201], ["F", "18f", 0.0527, 0.7887, 0.2343]], "relaxed_in": "r²SCAN", "starting_structure": "a guess, made by putting other elements into another crystal's structure, and relaxing or resizing it with learned potentials"}, "values": {"r²SCAN_gap_without_the_coupling_eV": 3.07, "r²SCAN_gap_with_the_coupling_eV": 2.94, "valence_top_at": "Γ", "conduction_bottom_at": "zone-boundary point k = (0, 0.5, 1)", "valence_spin_splitting_meV": 0, "valence_spin_splitting_coefficient_α_eV_Å": 0, "conduction_spin_splitting_meV": 0, "conduction_spin_splitting_coefficient_α_eV_Å": 0}, "ground_state": {"method": "r²SCAN", "program": "dft", "energy_above_hull_meV_per_atom": 0, "magnetic_order": "none"}, "notes_on_the_results": {"notes": ["Without the coupling, the conduction edge at the zone-boundary point k = (0, 0.5, 1) has three levels within 97 meV. With it, the second pair of levels there lies 74 meV higher than the first, and the third 98 meV higher. The closest fit to one threefold level has a split-off energy of 13 meV. That doesn't count as a value, since unrelated levels can fit so small an energy by chance.", "Without the coupling, the valence edge isn't a threefold level that lies clear of the other bands, so it gets no split-off energy."]}, "run_times": {"this_property": ["r²SCAN+SOC single point with band energies (18 atoms, 3×3×3 k-mesh, with a search for the band edges over many further k-points): 10 s on 16 vCPUs (AMD EPYC)."]}}